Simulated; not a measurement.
{"formula": "K2AgAsBr6", "space_group": "R-3", "property": "relaxed structure and formation energy", "method": {"name": "r²SCAN+rVV10", "program": "dft"}, "notes": ["The hull is built from a list of measured and predicted phases of these elements, in the same method. Most of those were relaxed by a learned potential and then loosely by DFT, which in a few left the potential's cell as it was.", "In our tests the cohesive energies of 22 transition metals missed by 0.4 eV per atom on average, and a compound carries its elements' errors in proportion.", "The formation energy is relative to bcc K, fcc Ag, grey As and solid Br₂.", "r²SCAN+rVV10 puts Cu's and Ag's filled d levels too high, so such a compound's gap is typically 1 to 2 eV too narrow, and can close."], "values": {"formation_energy_eV_per_atom": -1.067, "energy_above_hull_meV_per_atom": 15, "cohesive_energy_eV_per_atom": 2.76, "band_gap_eV": 1.39, "gap_is_direct": false, "least_direct_gap_eV": 2.3, "density_g_per_cm3": 4.08, "volume_Å3_per_atom": 30.14, "magnetic_order": "none", "dimensions_of_bonding": 3, "is_polar": false, "nearest_neighbours_Å": {"As–Br": 2.65, "Ag–Br": 2.78, "K–Br": 3.28}, "neighbours": {"K": "9 Br (3 at 3.28, 3 at 3.70 and 3 at 3.79 Å) [3 more Br at 4.37 Å]", "Ag": "6 Br at 2.78 Å [AgBr₆ octahedron, angles 86 to 94°]", "As": "6 Br at 2.65 Å [AsBr₆ octahedron]", "Br": "1 As at 2.65 Å, 1 Ag at 2.78 Å (As–Br–Ag 157°) and 3 K (1 at 3.28, 1 at 3.70 and 1 at 3.79 Å)"}, "lowest_mixture_of_other_formulas": [{"formula": "K3As2Br9", "space_group": "P6_3/m", "share_of_atoms": 0.7, "formation_energy_eV_per_atom": -1.139, "structure_is_by_analogy": true}, {"formula": "AgBr", "space_group": "Fm-3m", "share_of_atoms": 0.2, "formation_energy_eV_per_atom": -0.436, "structure_is_from": "the Materials Project"}, {"formula": "KBr", "space_group": "Fm-3m", "share_of_atoms": 0.1, "formation_energy_eV_per_atom": -1.979, "structure_is_from": "the Materials Project"}], "energy_above_that_mixture_meV_per_atom": 15}, "structure": {"cell": {"a": 7.643, "c": 17.87}, "sites": [["K", "6c", 0, 0, 0.2491], ["Ag", "3a", 0, 0, 0], ["As", "3b", 0, 0, 0.5], ["Br", "18f", 0.0133, 0.4352, 0.2505]], "relaxed_in": "r²SCAN+rVV10", "before_relaxation": {"source": "a calculated one from the Alexandria database", "space_group": "R3", "cell": {"a": 7.751, "c": 18.48}, "sites": [["K", "3a", 0, 0, 0], ["K", "3a", 0, 0, 0.4983], ["Ag", "3a", 0, 0, 0.2384], ["As", "3a", 0, 0, 0.7374], ["Br", "9b", 0.0128, 0.4369, 0.4858], ["Br", "9b", 0.1036, 0.7544, 0.3203]]}}, "notes_on_the_results": {"notes": ["DFT reaches this structure both by itself and after a learned potential has taken the relaxation's first steps. No distortion of lower symmetry was looked for, except any that an order of spins or orbitals brings, so the crystal may be unstable against one.", "The crystal's relaxation began in space group R3 with 10 atoms in the primitive cell, and ended within 0.03 Å of the higher symmetry of space group R-3.", "Through its 6 Br, Ag shares corners with 6 As. Through its 6 Br, As shares corners with 6 Ag. That count leaves out K.", "Another structure of this formula, one from the Materials Project in space group Fm-3m, lies 21 meV per atom above the crystal.", "No moments survive from a start with parallel spins.", "The band gap is indirect, from the zone-boundary point k = (0, 0.5, 1) to the zone-boundary point k = (0.5, 0, 0.5). The least direct gap lies at a point near k = (0.11, 0.17, 1.44). Here k is in the reciprocal axes of the conventional cell."], "on_the_method": {"known_error": "On compounds with a large volume per atom in our tests, it missed measured formation enthalpies by 0.06 eV per atom and volumes by 1.7% on average. Its competing phases and elements may have used any of our builds. Put on one zero, their energies agreed within 0.13 meV per atom in nine of ten, but about one magnetic run in fifty ended in another state."}}, "run_times": {"relaxation_and_ground_state": ["The learned potential PET-MAD, first guess at the structure, which DFT may not use (10 atoms): 11 s on 4 vCPUs (Intel Xeon).", "r²SCAN+rVV10 single point, 2 runs (10 atoms, 3×3×3 k-mesh, spin-polarised): 13 s each on 4 vCPUs (Intel Xeon).", "r²SCAN+rVV10 relaxation, 2 runs (10 atoms, 3×3×3 k-mesh): 17 s (5 steps) and 23 s (7 steps) on 4 vCPUs (Intel Xeon).", "r²SCAN+rVV10 relaxation (10 atoms, 5×5×5 k-mesh, 2 steps): 7 s on 16 vCPUs (Intel Xeon).", "r²SCAN+rVV10 single point with band energies, 3 runs (10 atoms, 3×3×3 k-mesh): from 9 s (bands at 15 k-points) to 33 s (bands at 42 k-points) on 4 vCPUs (Intel Xeon), summing to 64 s.", "Together these used 11 vCPU-minutes."]}}